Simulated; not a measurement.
{"formula": "FrPtIO6", "space_group": "P312", "property": "relaxed structure and formation energy", "method": {"name": "r²SCAN", "program": "dft", "known_error": "On oxides and halides in our tests, it missed measured formation enthalpies by 0.07 eV per atom and volumes by 1% on average."}, "notes": ["A learned potential took the relaxation's first steps, and DFT finished it. No distortion of lower symmetry was looked for, except any that an order of spins or orbitals brings, so the crystal may be unstable against one.", "The values with spin–orbit coupling rest on a further run, with no atom moved. All the others leave it out.", "The hull is built from a list of measured and predicted phases of these elements, in the same method. Most of those were relaxed by a learned potential and then loosely by DFT, which in a few left the potential's cell as it was.", "Our list of phases has no other structure of this formula, so none was compared.", "Nearly all the compounds of Fr from which the hull is built are copies of like elements' compounds, so a missing competing phase is likelier than usual.", "Francium has no stable isotope, so this crystal is radioactive.", "In our tests on compounds of Rh, Ir, Pd, Pt or Au with oxygen or a halogen, the gap in r²SCAN was typically 30 to 50% narrower than HSE06's, which may itself be too wide.", "With spin–orbit coupling a gap in r²SCAN is usually too narrow, so it needn't be nearer the real one than the gap without."], "structure": {"cell": {"a": 5.195, "c": 7.032}, "sites": [["Fr", "1a", 0, 0, 0], ["Pt", "1d", "1/3", "2/3", 0.5], ["I", "1f", "2/3", "1/3", 0.5], ["O", "6l", 0.3765, 0.0144, 0.6522]], "relaxed_in": "r²SCAN", "before_relaxation": {"source": "a guess, made by putting other elements into another crystal's structure, with its cell estimated from like compounds, by learned potentials and a fit to DFT's volumes", "space_group": "P312", "cell": {"a": 5.273, "c": 6.819}, "sites": [["Fr", "1a", 0, 0, 0], ["Pt", "1d", "1/3", "2/3", 0.5], ["I", "1f", "2/3", "1/3", 0.5], ["O", "6l", 0.3774, 0.0125, 0.6588]]}}, "values": {"formation_energy_eV_per_atom": -0.755, "energy_above_hull_meV_per_atom": 3, "band_gap_eV": 2.5, "gap_is_direct": false, "least_direct_gap_eV": 2.55, "density_g_per_cm3": 6.48, "volume_Å3_per_atom": 18.26, "magnetic_order": "none", "formation_energy_with_spin_orbit_eV_per_atom": -0.757, "band_gap_with_spin_orbit_eV": 2.33, "least_direct_gap_with_spin_orbit_eV": 2.33, "dimensions_of_bonding": 3, "is_polar": false, "nearest_neighbours_Å": {"I–O": 1.91, "Pt–O": 2.01, "Fr–O": 3.11}, "neighbours": {"Fr": "6 O at 3.11 Å [6 more O at 4.09 Å]", "Pt": "6 O at 2.01 Å [PtO₆ octahedron, angles 78 to 94°]", "I": "6 O at 1.91 Å [IO₆ octahedron, angles 83 to 94°]", "O": "1 I at 1.91 Å, 1 Pt at 2.01 Å (I–O–Pt 100°) and 1 Fr at 3.11 Å"}, "lowest_mixture_of_other_formulas": [{"formula": "FrIO3", "space_group": "R3m", "share_of_atoms": 0.556, "formation_energy_eV_per_atom": -0.983, "structure_is_by_analogy": true}, {"formula": "PtO2", "space_group": "Pnnm", "share_of_atoms": 0.333, "formation_energy_eV_per_atom": -0.625, "structure_is_from": "the Materials Project"}, {"formula": "O2", "space_group": "C2/m", "share_of_atoms": 0.111, "formation_energy_eV_per_atom": -0.028, "structure_is_from": "the Materials Project"}], "energy_above_that_mixture_meV_per_atom": 3}, "notes_on_the_results": {"notes": ["Through its 6 O, Pt shares edges with 3 I. Through its 6 O, I shares edges with 3 Pt. That count leaves out Fr.", "The formation energy is relative to bcc Fr (a calculated form, as the solid has never been made), fcc Pt, solid I₂ and O₂ molecules.", "The relaxed crystal is itself among the listed phases, one built by analogy with a form of CsPtIO₆.", "No moments survive from a start with parallel spins.", "The band gap is indirect, from M to a point near k = (0.33, 0.33, 0.12). The least direct gap lies at a point near k = (0.33, 0.33, 0.12). Here k is in the reciprocal axes of the conventional cell."]}, "run_times": {"relaxation_and_ground_state": ["The learned potential PET-MAD, first guess at the structure, which DFT may not use (9 atoms): 12 s on 4 vCPUs (AMD EPYC).", "r²SCAN single point, 3 runs (9 atoms): from 9 s (48 k-points) to 48 s (81 k-points, spin-polarised) on 4 vCPUs (Intel Xeon), summing to 87 s.", "r²SCAN relaxation (9 atoms, 81 k-points, 5 steps): 59 s on 4 vCPUs (Intel Xeon).", "r²SCAN single point with band energies, 3 runs (9 atoms, 81 k-points): from 27 s (bands at 42 k-points) to 33 s (bands at 31 k-points) on 4 vCPUs (Intel Xeon), summing to 93 s.", "r²SCAN+SOC single point with band energies (9 atoms, 48 k-points, bands at 11 k-points): 58 s on 4 vCPUs (Intel Xeon).", "r²SCAN+SOC single point with band energies (9 atoms, 48 k-points, with a search for the band edges over many further k-points): 1.9 min on 16 vCPUs (Intel Xeon).", "Together these used 50 vCPU-minutes."]}}